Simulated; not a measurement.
{"material": "amorphous Hf₀.₇Al₀.₃O₁.₈₅ on AlGaAs₂", "family": "amorphous insulators on silicon, germanium and other cubic channels", "design": {"channel": "AlGaAs2", "host": "Hf", "guest": "Al", "share": 0.3, "nitrogen": 0}, "what": "one periodic stack of amorphous Hf₀.₇Al₀.₃O₁.₈₅ and AlGaAs₂(001), with two interfaces", "formula": "Al38Ga24Hf33As40O99", "method": "A stack is periodic, with two abrupt interfaces on AlGaAs₂(001), and has no native oxide, interlayer, hydrogen or fixed charge. Both of the channel's faces end in Al and Ga. The insulator has just enough extra anions to take the electrons of the faces' cut bonds. The channel is an unstrained, ordered cell of eight atoms, and not a random alloy. The insulator was melted and quenched between the faces by the learned potential PET-MAD, with every mass set to 25 u, under restraints that keep the channel whole, its back bonds free of anions, the anions apart and the film unpolarised. Then r²SCAN relaxed it for up to about eight steps at one k-point, with the channel's inner planes held, and lined up the two sides by the potentials at their atoms. The insulator's edges are medians over 6 cells of the glass alone, which PET-MAD quenched and r²SCAN relaxed. They are from PBE0 with 1/ε∞ of exact exchange, in one snapshot of PET-MAD's zero-point and 300 K vibrations. The channel's edges are HSE06's at r²SCAN's lattice, with the valence edge raised as spin–orbit coupling raises r²SCAN's. The code is our DFT code, but for the channel's lattice and spin–orbit shift and the glass's ε∞, which are VASP's.", "check_against_measurements": {"summary": "This method failed its check, against internal photoemission from one group on 12 channels and photoemission from seven groups on silicon. Between channels, a change in the insulator's conduction edge over the channel's valence edge was 0.68 eV off (root mean square), where 0.5 was allowed and predicting no change gives 0.70. A change of insulator was 0.69 eV off for electrons, against 0.64, and 0.87 for holes, against 0.92. Without silica, both were about twice as far off as predicting no change. Against internal photoemission, the conduction edges of insulators other than silica lay 0.5 eV too low on silicon, on average, and 0.5 eV too high on germanium. Barriers for holes were 0.7 eV too high on average, and Al₂O₃'s and HfO₂'s on silicon 0.9 to 2.3 eV too high. Nine of the alloy channels weren't compared, SiGe among them. The channel's gap, which the barrier for electrons subtracts, is unchecked, as are the density, the permittivity and the bonds.", "properties": {}}, "caveats": ["The potential feels no long-range field, and it sets where the ions near the interface end up, and so the interface's dipole. Melting eight pairs again in r²SCAN moved their mean barriers by up to 0.7 eV, and the standard errors leave that out.", "A stack has a gap if r²SCAN gives it over 0.3 eV at its one k-point. The others are averaged in, and the mean is unsound if they are the majority.", "By our own rule, a cell is partly crystallised if its cations' strongest Bragg peak is over half a perfect crystal's. Glassy ones have 0.15 to 0.4 of it, and some lie between.", "The hybrid's gaps of these glasses can miss those of real films by about 2 eV either way. Silica's is 9.9 eV against a measured 8.9 (Afanas'ev and Stesmans, 2000)."], "this_stack": {"electron_barrier_ev": 1.657, "hole_barrier_ev": 2.984, "r2scan_gap_at_one_k_point_ev": 1.879}, "mean_of_all_stacks": {"electron_barrier_ev": 1.351, "hole_barrier_ev": 3.29, "percent_with_a_gap": 100.0}, "partly_crystallised": false, "strongest_bragg_peak_of_the_cations": 0.229, "mean_atom_of_the_channel_faces": {"bonds_to_insulator_anions": 2.0, "bonds_to_insulator_cations": 0.125, "bonds_along_the_face": 0.0, "share_with_under_four_bonds": 0.062}, "largest_force_left_ev_angstrom": 0.493, "quench_ps": 13.8, "structure_from_learned_potential": {"lattice_angstrom": [[11.347, 0.0, 0.0], [0.0, 11.347, 0.0], [0.0, 0.0, 31.821]], "sites_fractional": [["Al", 0.9726, 0.9748, 0.4485], ["Ga", 0.2673, 0.2819, 0.4299], ["Al", 0.0202, 0.5552, 0.459], ["Ga", 0.2359, 0.7598, 0.4514], ["Al", 0.5328, 0.0263, 0.4491], ["Ga", 0.7329, 0.2233, 0.4401], ["Al", 0.474, 0.4679, 0.4497], ["Ga", 0.7544, 0.7807, 0.4495], ["As", 0.1076, 0.3948, 0.4041], ["As", 0.3786, 0.1196, 0.4029], ["As", 0.1199, 0.876, 0.4024], ["As", 0.3737, 0.6276, 0.4074], ["As", 0.6149, 0.3687, 0.4017], ["As", 0.8778, 0.1171, 0.3989], ["As", 0.6192, 0.8808, 0.4005], ["As", 0.8702, 0.6297, 0.4081], ["Al", 0.9981, 0.2513, 0.3577], ["Ga", 0.2474, 0.996, 0.3574], ["Al", 0.9963, 0.7465, 0.3586], ["Ga", 0.2497, 0.5071, 0.3587], ["Al", 0.4986, 0.2471, 0.3553], ["Ga", 0.75, 0.9983, 0.3558], ["Al", 0.4966, 0.7473, 0.3589], ["Ga", 0.7494, 0.4989, 0.3602], ["As", 0.1246, 0.125, 0.312], ["As", 0.3754, 0.375, 0.312], ["As", 0.1246, 0.625, 0.312], ["As", 0.3754, 0.875, 0.312], ["As", 0.6246, 0.125, 0.312], ["As", 0.8754, 0.375, 0.312], ["As", 0.6246, 0.625, 0.312], ["As", 0.8754, 0.875, 0.312], ["Al", 0.0, 0.0, 0.2675], ["Ga", 0.25, 0.25, 0.2675], ["Al", 0.0, 0.5, 0.2675], ["Ga", 0.25, 0.75, 0.2675], ["Al", 0.5, 0.0, 0.2675], ["Ga", 0.75, 0.25, 0.2675], ["Al", 0.5, 0.5, 0.2675], ["Ga", 0.75, 0.75, 0.2675], ["As", 0.1246, 0.375, 0.2229], ["As", 0.3754, 0.125, 0.2229], ["As", 0.1246, 0.875, 0.2229], ["As", 0.3754, 0.625, 0.2229], ["As", 0.6246, 0.375, 0.2229], ["As", 0.8754, 0.125, 0.2229], ["As", 0.6246, 0.875, 0.2229], ["As", 0.8754, 0.625, 0.2229], ["Al", 0.0, 0.25, 0.1783], ["Ga", 0.25, 0.0, 0.1783], ["Al", 0.0, 0.75, 0.1783], ["Ga", 0.25, 0.5, 0.1783], ["Al", 0.5, 0.25, 0.1783], ["Ga", 0.75, 0.0, 0.1783], ["Al", 0.5, 0.75, 0.1783], ["Ga", 0.75, 0.5, 0.1783], ["As", 0.1246, 0.125, 0.1337], ["As", 0.3754, 0.375, 0.1337], ["As", 0.1246, 0.625, 0.1337], ["As", 0.3754, 0.875, 0.1337], ["As", 0.6246, 0.125, 0.1337], ["As", 0.8754, 0.375, 0.1337], ["As", 0.6246, 0.625, 0.1337], ["As", 0.8754, 0.875, 0.1337], ["Al", 0.9984, 0.997, 0.0871], ["Ga", 0.2461, 0.2542, 0.0917], ["Al", 0.0034, 0.5002, 0.0892], ["Ga", 0.2476, 0.7472, 0.085], ["Al", 0.5015, 0.9955, 0.0905], ["Ga", 0.7525, 0.2489, 0.09], ["Al", 0.4959, 0.5085, 0.0882], ["Ga", 0.745, 0.7572, 0.088], ["As", 0.1301, 0.3755, 0.0432], ["As", 0.3719, 0.1262, 0.0528], ["As", 0.1155, 0.8712, 0.0389], ["As", 0.385, 0.6321, 0.0371], ["As", 0.6212, 0.3731, 0.0466], ["As", 0.8719, 0.1269, 0.042], ["As", 0.6065, 0.8681, 0.0419], ["As", 0.887, 0.6371, 0.0466], ["Al", 0.0349, 0.2226, 0.0016], ["Ga", 0.251, 0.0119, 0.0051], ["Al", 0.9927, 0.7443, 0.9871], ["Ga", 0.2944, 0.4602, 0.0006], ["Al", 0.4941, 0.2381, 0.0058], ["Ga", 0.7075, 0.0247, 0.005], ["Al", 0.4442, 0.8, 0.9799], ["Ga", 0.7701, 0.491, 0.0144], ["O", 0.0977, 0.3301, 0.8127], ["Al", 0.3037, 0.3306, 0.5206], ["Hf", 0.9438, 0.531, 0.7233], ["Hf", 0.4424, 0.4949, 0.6073], ["O", 0.6354, 0.0618, 0.8808], ["O", 0.5627, 0.7967, 0.5771], ["O", 0.3756, 0.7089, 0.9407], ["Hf", 0.3473, 0.981, 0.5351], ["Hf", 0.2283, 0.6453, 0.5382], ["O", 0.5665, 0.4042, 0.8264], ["O", 0.4988, 0.3167, 0.6281], ["O", 0.6048, 0.2789, 0.7464], ["O", 0.9527, 0.3773, 0.6824], ["O", 0.3269, 0.915, 0.599], ["Hf", 0.7396, 0.7918, 0.9189], ["Hf", 0.2056, 0.7074, 0.6549], ["Al", 0.0879, 0.1249, 0.5272], ["O", 0.5754, 0.1271, 0.9796], ["O", 0.9897, 0.2616, 0.9508], ["Al", 0.3312, 0.2771, 0.6568], ["O", 0.3874, 0.832, 0.7775], ["O", 0.1826, 0.0457, 0.5609], ["Hf", 0.67, 0.4449, 0.7755], ["O", 0.5228, 0.5027, 0.6703], ["O", 0.1434, 0.7312, 0.7577], ["O", 0.5553, 0.85, 0.941], ["Hf", 0.2216, 0.6328, 0.9166], ["O", 0.5578, 0.5329, 0.4873], ["Hf", 0.5796, 0.3372, 0.6842], ["Hf", 0.4295, 0.1832, 0.7635], ["O", 0.2906, 0.7285, 0.8671], ["Hf", 0.6582, 0.5612, 0.865], ["O", 0.3112, 0.8618, 0.6829], ["Al", 0.4648, 0.6057, 0.7071], ["O", 0.4253, 0.9311, 0.8785], ["Hf", 0.6234, 0.9179, 0.5342], ["Al", 0.2381, 0.0442, 0.613], ["O", 0.3706, 0.1302, 0.9144], ["O", 0.9635, 0.0524, 0.916], ["O", 0.8661, 0.7776, 0.9597], ["O", 0.3403, 0.0446, 0.7325], ["O", 0.6688, 0.7639, 0.5025], ["O", 0.55, 0.9604, 0.6619], ["O", 0.1681, 0.6834, 0.5936], ["Al", 0.9346, 0.3563, 0.8073], ["O", 0.3067, 0.6121, 0.7043], ["O", 0.5142, 0.7523, 0.6973], ["Hf", 0.9587, 0.6092, 0.8458], ["O", 0.765, 0.0032, 0.546], ["O", 0.941, 0.5131, 0.7896], ["O", 0.2045, 0.4649, 0.5337], ["Hf", 0.0427, 0.3772, 0.5387], ["O", 0.1622, 0.2586, 0.5125], ["Hf", 0.1579, 0.2947, 0.7526], ["Hf", 0.4849, 0.2077, 0.575], ["O", 0.5634, 0.1651, 0.8103], ["Al", 0.9366, 0.8336, 0.699], ["O", 0.5859, 0.0399, 0.7378], ["O", 0.7765, 0.308, 0.8087], ["Hf", 0.95, 0.0817, 0.7677], ["O", 0.7583, 0.0277, 0.8005], ["O", 0.7164, 0.4124, 0.8882], ["Al", 0.6981, 0.9535, 0.8437], ["O", 0.7757, 0.4302, 0.7234], ["O", 0.7223, 0.2288, 0.6703], ["O", 0.8682, 0.8794, 0.466], ["Al", 0.6795, 0.1412, 0.7726], ["O", 0.3919, 0.3287, 0.9794], ["O", 0.9641, 0.2045, 0.5492], ["O", 0.484, 0.604, 0.8506], ["O", 0.2824, 0.5898, 0.7939], ["O", 0.6172, 0.6577, 0.9164], ["O", 0.1611, 0.0226, 0.8987], ["Hf", 0.3478, 0.3132, 0.9154], ["O", 0.277, 0.8119, 0.5084], ["O", 0.3045, 0.4083, 0.8605], ["O", 0.3606, 0.3687, 0.4686], ["O", 0.8121, 0.2749, 0.4858], ["O", 0.376, 0.9418, 0.9751], ["O", 0.0382, 0.4018, 0.5985], ["Hf", 0.4623, 0.8294, 0.6291], ["O", 0.0828, 0.5833, 0.6717], ["O", 0.8156, 0.9245, 0.6816], ["O", 0.0819, 0.8269, 0.6746], ["O", 0.7847, 0.2073, 0.9012], ["Al", 0.8103, 0.056, 0.9105], ["O", 0.3852, 0.6705, 0.6307], ["O", 0.4311, 0.2512, 0.6993], ["O", 0.3304, 0.3386, 0.7707], ["Hf", 0.1098, 0.4168, 0.653], ["O", 0.964, 0.4909, 0.5034], ["O", 0.0263, 0.7677, 0.8455], ["O", 0.3367, 0.1635, 0.6181], ["O", 0.1865, 0.9327, 0.8273], ["Hf", 0.6948, 0.0424, 0.6845], ["O", 0.6301, 0.8202, 0.8583], ["Hf", 0.4511, 0.9026, 0.725], ["Hf", 0.1705, 0.9717, 0.7084], ["Al", 0.0899, 0.1449, 0.9259], ["Al", 0.2078, 0.5943, 0.7454], ["O", 0.513, 0.2986, 0.8989], ["Hf", 0.2435, 0.7754, 0.8067], ["Hf", 0.8668, 0.3566, 0.9175], ["O", 0.5035, 0.022, 0.5669], ["O", 0.2665, 0.4762, 0.9423], ["Hf", 0.5137, 0.025, 0.9291], ["O", 0.3962, 0.611, 0.5509], ["O", 0.4799, 0.9423, 0.4919], ["O", 0.8957, 0.6906, 0.7143], ["O", 0.9839, 0.0693, 0.8271], ["O", 0.1181, 0.1187, 0.7475], ["O", 0.287, 0.4201, 0.6345], ["O", 0.7286, 0.5786, 0.8083], ["Hf", 0.5679, 0.6345, 0.5352], ["O", 0.8233, 0.6497, 0.8824], ["O", 0.1949, 0.2863, 0.6882], ["Hf", 0.0259, 0.9442, 0.8652], ["O", 0.1508, 0.0519, 0.6569], ["O", 0.6439, 0.1099, 0.4724], ["O", 0.5132, 0.5241, 0.7546], ["O", 0.8347, 0.4549, 0.9658], ["O", 0.5996, 0.5376, 0.5836], ["O", 0.3685, 0.1617, 0.5257], ["O", 0.9962, 0.9366, 0.7368], ["O", 0.117, 0.4695, 0.7382], ["Hf", 0.4018, 0.4745, 0.8119], ["Hf", 0.7893, 0.1734, 0.5338], ["O", 0.3294, 0.144, 0.8132], ["O", 0.7331, 0.9796, 0.9497], ["O", 0.1444, 0.124, 0.9799], ["O", 0.956, 0.2765, 0.7561], ["O", 0.0567, 0.0427, 0.4849], ["O", 0.8264, 0.922, 0.8767], ["O", 0.1693, 0.2646, 0.8985], ["Hf", 0.641, 0.2567, 0.8607], ["Al", 0.1394, 0.3861, 0.8623], ["Hf", 0.4707, 0.7555, 0.8863], ["O", 0.1116, 0.5458, 0.8734], ["Hf", 0.3, 0.0412, 0.8602], ["O", 0.9535, 0.4024, 0.8644], ["O", 0.1033, 0.6946, 0.9539], ["O", 0.8017, 0.1392, 0.7329], ["Al", 0.8441, 0.2875, 0.709], ["O", 0.1364, 0.646, 0.4779], ["O", 0.4125, 0.3665, 0.5581], ["O", 0.6551, 0.2306, 0.5652]]}, "structure_after_r2scan": {"lattice_angstrom": [[11.347, 0.0, 0.0], [0.0, 11.347, 0.0], [0.0, 0.0, 31.821]], "sites_fractional": [["Al", 0.9806, 0.982, 0.4472], ["Ga", 0.2563, 0.2814, 0.4412], ["Al", 0.0313, 0.5495, 0.4586], ["Ga", 0.2386, 0.7594, 0.451], ["Al", 0.5216, 0.0152, 0.4413], ["Ga", 0.73, 0.2059, 0.4427], ["Al", 0.4842, 0.4757, 0.4477], ["Ga", 0.7659, 0.7851, 0.4454], ["As", 0.1126, 0.3947, 0.4046], ["As", 0.3686, 0.1276, 0.4039], ["As", 0.1228, 0.8754, 0.4021], ["As", 0.3754, 0.6293, 0.4064], ["As", 0.6214, 0.3624, 0.4035], ["As", 0.8795, 0.1194, 0.3988], ["As", 0.6231, 0.8753, 0.3967], ["As", 0.8764, 0.6276, 0.4088], ["Al", 0.0001, 0.2539, 0.3579], ["Ga", 0.2478, 0.998, 0.3574], ["Al", 0.9977, 0.7464, 0.3586], ["Ga", 0.2515, 0.5064, 0.3586], ["Al", 0.4977, 0.2486, 0.3565], ["Ga", 0.7518, 0.0006, 0.3549], ["Al", 0.4963, 0.7455, 0.3571], ["Ga", 0.751, 0.4968, 0.3608], ["As", 0.1246, 0.125, 0.312], ["As", 0.3754, 0.375, 0.312], ["As", 0.1246, 0.625, 0.312], ["As", 0.3754, 0.875, 0.312], ["As", 0.6246, 0.125, 0.312], ["As", 0.8754, 0.375, 0.312], ["As", 0.6246, 0.625, 0.312], ["As", 0.8754, 0.875, 0.312], ["Al", 0.0, 0.0, 0.2675], ["Ga", 0.25, 0.25, 0.2675], ["Al", 0.0, 0.5, 0.2675], ["Ga", 0.25, 0.75, 0.2675], ["Al", 0.5, 0.0, 0.2675], ["Ga", 0.75, 0.25, 0.2675], ["Al", 0.5, 0.5, 0.2675], ["Ga", 0.75, 0.75, 0.2675], ["As", 0.1246, 0.375, 0.2229], ["As", 0.3754, 0.125, 0.2229], ["As", 0.1246, 0.875, 0.2229], ["As", 0.3754, 0.625, 0.2229], ["As", 0.6246, 0.375, 0.2229], ["As", 0.8754, 0.125, 0.2229], ["As", 0.6246, 0.875, 0.2229], ["As", 0.8754, 0.625, 0.2229], ["Al", 0.0, 0.25, 0.1783], ["Ga", 0.25, 0.0, 0.1783], ["Al", 0.0, 0.75, 0.1783], ["Ga", 0.25, 0.5, 0.1783], ["Al", 0.5, 0.25, 0.1783], ["Ga", 0.75, 0.0, 0.1783], ["Al", 0.5, 0.75, 0.1783], ["Ga", 0.75, 0.5, 0.1783], ["As", 0.1246, 0.125, 0.1337], ["As", 0.3754, 0.375, 0.1337], ["As", 0.1246, 0.625, 0.1337], ["As", 0.3754, 0.875, 0.1337], ["As", 0.6246, 0.125, 0.1337], ["As", 0.8754, 0.375, 0.1337], ["As", 0.6246, 0.625, 0.1337], ["As", 0.8754, 0.875, 0.1337], ["Al", 1.0, 0.9957, 0.0866], ["Ga", 0.2485, 0.2523, 0.0912], ["Al", 0.0059, 0.4975, 0.0889], ["Ga", 0.2498, 0.7457, 0.085], ["Al", 0.5033, 0.9935, 0.0899], ["Ga", 0.7542, 0.2481, 0.0898], ["Al", 0.4979, 0.5068, 0.0873], ["Ga", 0.7471, 0.7544, 0.0879], ["As", 0.1339, 0.3735, 0.0417], ["As", 0.3763, 0.1258, 0.0515], ["As", 0.1205, 0.8697, 0.0381], ["As", 0.3868, 0.6318, 0.0354], ["As", 0.6246, 0.3721, 0.045], ["As", 0.8749, 0.1269, 0.0411], ["As", 0.6077, 0.8648, 0.0402], ["As", 0.8923, 0.6365, 0.046], ["Al", 0.041, 0.2182, 0.0006], ["Ga", 0.2569, 0.0099, 0.0038], ["Al", 0.0018, 0.7404, 0.9863], ["Ga", 0.2976, 0.4594, 0.9984], ["Al", 0.4996, 0.2366, 0.004], ["Ga", 0.7123, 0.0211, 0.0041], ["Al", 0.4498, 0.8015, 0.9769], ["Ga", 0.7762, 0.49, 0.0133], ["O", 0.1161, 0.3242, 0.8124], ["Al", 0.334, 0.3424, 0.5208], ["Hf", 0.9917, 0.5513, 0.7245], ["Hf", 0.4747, 0.5066, 0.6091], ["O", 0.6502, 0.0566, 0.8812], ["O", 0.5758, 0.8179, 0.5668], ["O", 0.3813, 0.7114, 0.937], ["Hf", 0.3648, 0.0005, 0.5323], ["Hf", 0.2488, 0.6559, 0.5379], ["O", 0.5868, 0.4018, 0.8271], ["O", 0.5236, 0.3262, 0.6299], ["O", 0.6251, 0.2704, 0.7486], ["O", 0.9749, 0.389, 0.6865], ["O", 0.3445, 0.9316, 0.5932], ["Hf", 0.7487, 0.7928, 0.9198], ["Hf", 0.2435, 0.708, 0.6556], ["Al", 0.1092, 0.1377, 0.523], ["O", 0.5788, 0.125, 0.9766], ["O", 0.999, 0.2576, 0.9494], ["Al", 0.3609, 0.2842, 0.6577], ["O", 0.3169, 0.8441, 0.7598], ["O", 0.2008, 0.0662, 0.5592], ["Hf", 0.6996, 0.4361, 0.7777], ["O", 0.5541, 0.5112, 0.6717], ["O", 0.1191, 0.666, 0.7581], ["O", 0.5595, 0.8536, 0.938], ["Hf", 0.2279, 0.6335, 0.9133], ["O", 0.5661, 0.5485, 0.4843], ["Hf", 0.6127, 0.3426, 0.6862], ["Hf", 0.4534, 0.1834, 0.7613], ["O", 0.2974, 0.7267, 0.8617], ["Hf", 0.6726, 0.5607, 0.8674], ["O", 0.3485, 0.8641, 0.6743], ["Al", 0.4985, 0.6032, 0.7126], ["O", 0.4334, 0.932, 0.8727], ["Hf", 0.6436, 0.9441, 0.5211], ["Al", 0.2561, 0.0557, 0.612], ["O", 0.3732, 0.1294, 0.9091], ["O", 0.973, 0.0494, 0.9146], ["O", 0.8727, 0.7717, 0.9604], ["O", 0.3657, 0.0554, 0.7273], ["O", 0.6808, 0.7784, 0.4974], ["O", 0.5767, 0.9452, 0.6609], ["O", 0.1998, 0.6895, 0.5951], ["Al", 0.9546, 0.345, 0.8058], ["O", 0.3403, 0.6123, 0.7046], ["O", 0.5448, 0.7471, 0.7204], ["Hf", 0.9549, 0.6005, 0.8417], ["O", 0.7841, 0.022, 0.5423], ["O", 0.9555, 0.4962, 0.7854], ["O", 0.233, 0.47, 0.5347], ["Hf", 0.0757, 0.3883, 0.5409], ["O", 0.1874, 0.2689, 0.5041], ["Hf", 0.1875, 0.2791, 0.7548], ["Hf", 0.5072, 0.2201, 0.5764], ["O", 0.5781, 0.1565, 0.8108], ["Al", 0.9655, 0.8341, 0.6989], ["O", 0.6047, 0.034, 0.7365], ["O", 0.7958, 0.2989, 0.8091], ["Hf", 0.9661, 0.0715, 0.7665], ["O", 0.7735, 0.0187, 0.7999], ["O", 0.7262, 0.4097, 0.89], ["Al", 0.7102, 0.9486, 0.8432], ["O", 0.7734, 0.4145, 0.7201], ["O", 0.7433, 0.22, 0.6697], ["O", 0.8704, 0.8919, 0.4638], ["Al", 0.6963, 0.1333, 0.7727], ["O", 0.396, 0.3264, 0.9773], ["O", 0.9975, 0.2206, 0.5487], ["O", 0.5022, 0.6041, 0.8493], ["O", 0.314, 0.5974, 0.791], ["O", 0.6259, 0.6586, 0.9172], ["O", 0.1694, 0.0257, 0.8952], ["Hf", 0.3556, 0.3124, 0.9136], ["O", 0.2799, 0.8153, 0.507], ["O", 0.3173, 0.4103, 0.859], ["O", 0.3742, 0.3771, 0.4677], ["O", 0.8006, 0.2598, 0.4897], ["O", 0.3798, 0.9431, 0.9714], ["O", 0.0695, 0.4063, 0.6015], ["Hf", 0.4821, 0.8481, 0.619], ["O", 0.12, 0.5836, 0.6741], ["O", 0.8504, 0.9329, 0.6812], ["O", 0.1171, 0.8215, 0.6788], ["O", 0.7972, 0.2054, 0.9013], ["Al", 0.8186, 0.0532, 0.9104], ["O", 0.4254, 0.684, 0.6305], ["O", 0.4593, 0.2609, 0.7002], ["O", 0.3564, 0.3397, 0.771], ["Hf", 0.1382, 0.4131, 0.6573], ["O", 0.9812, 0.4835, 0.5044], ["O", 0.0353, 0.7593, 0.8382], ["O", 0.3609, 0.1708, 0.6181], ["O", 0.19, 0.9246, 0.827], ["Hf", 0.7188, 0.0391, 0.6848], ["O", 0.6398, 0.8163, 0.8567], ["Hf", 0.4658, 0.8986, 0.7215], ["Hf", 0.2013, 0.9686, 0.7106], ["Al", 0.099, 0.1439, 0.9243], ["Al", 0.2401, 0.5738, 0.7433], ["O", 0.522, 0.2915, 0.8977], ["Hf", 0.2135, 0.7592, 0.8047], ["Hf", 0.8795, 0.3554, 0.9169], ["O", 0.5256, 0.0368, 0.561], ["O", 0.2719, 0.4785, 0.9398], ["Hf", 0.5128, 0.0271, 0.9267], ["O", 0.4148, 0.6257, 0.5504], ["O", 0.473, 0.9428, 0.487], ["O", 0.9113, 0.6934, 0.7095], ["O", 0.9963, 0.0684, 0.8262], ["O", 0.1342, 0.1087, 0.7459], ["O", 0.3145, 0.4284, 0.637], ["O", 0.7659, 0.5684, 0.8134], ["Hf", 0.5838, 0.6507, 0.5324], ["O", 0.8356, 0.6515, 0.8836], ["O", 0.2228, 0.2758, 0.6878], ["Hf", 0.033, 0.9422, 0.8644], ["O", 0.1753, 0.0438, 0.6573], ["O", 0.6404, 0.0806, 0.4684], ["O", 0.5418, 0.5118, 0.7569], ["O", 0.8463, 0.4497, 0.9659], ["O", 0.6224, 0.5554, 0.5811], ["O", 0.3889, 0.182, 0.5257], ["O", 0.0234, 0.9212, 0.7412], ["O", 0.1559, 0.4471, 0.7353], ["Hf", 0.4235, 0.4736, 0.8115], ["Hf", 0.8184, 0.1892, 0.5426], ["O", 0.33, 0.1425, 0.8065], ["O", 0.7492, 0.9737, 0.9503], ["O", 0.1513, 0.121, 0.9784], ["O", 0.977, 0.2646, 0.7556], ["O", 0.0681, 0.0539, 0.4823], ["O", 0.8374, 0.9172, 0.8764], ["O", 0.1776, 0.2676, 0.8976], ["Hf", 0.6541, 0.2522, 0.8613], ["Al", 0.1516, 0.389, 0.8612], ["Hf", 0.478, 0.757, 0.8832], ["O", 0.121, 0.5482, 0.8685], ["Hf", 0.3049, 0.039, 0.8548], ["O", 0.9648, 0.402, 0.8626], ["O", 0.1099, 0.6967, 0.9504], ["O", 0.8194, 0.1344, 0.7333], ["Al", 0.8686, 0.2885, 0.7101], ["O", 0.1453, 0.6424, 0.4779], ["O", 0.4419, 0.38, 0.5587], ["O", 0.6787, 0.2399, 0.5722]]}, "definitions": "The barrier for holes is the channel's valence edge less the insulator's, and that for electrons is the insulator's conduction edge less the channel's. By our own rule, the glass's valence edge passes over one filled level for every 20 anions, which in oxides usually puts it 0.2 to 0.7 eV under the highest, and with nitrogen can put it further. Its conduction edge passes over up to as many empty levels that are spread over fewer than ten atoms.", "run_times": ["r²SCAN and HSE06 on the channel's crystal in our DFT code (8 atoms): 41 s on 16 vCPUs (AMD EPYC).", "melt, quench and vibrations of the glass with PET-MAD, 6 runs (114 atoms): 2,317 to 2,909 s each on 4 vCPUs (AMD EPYC).", "r²SCAN relaxation of the glass in our DFT code, 6 runs (114 atoms): 196 to 564 s each on 16 vCPUs (AMD EPYC, Intel Xeon).", "levels of the glass in our DFT code, once with HSE06 and twice with dielectric-dependent PBE0, 6 runs (114 atoms): 466 to 752 s each on 16 vCPUs (AMD EPYC).", "melt and quench of the insulator on the channel with PET-MAD, 10 runs (234 atoms): 655 to 1,083 s each on 16 vCPUs (AMD EPYC, Intel Xeon).", "r²SCAN relaxation of the stack in our DFT code, 10 runs (234 atoms): 246 to 493 s each on 16 vCPUs (AMD EPYC, Intel Xeon)."]}